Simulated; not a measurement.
{"formula": "Li2Ni3GaO8", "space_group": "C2/m", "property": "orbital make-up of the electronic states", "method": {"name": "r²SCAN+U (U = 2.4 eV on Ni), with Löwdin's projections of the states", "program": "our DFT code", "known_error": "In our tests on eleven compounds of Cr to Ni, VASP's U, which acts on other orbitals than our DFT code's, gave the d states 1 to 9 points more of the valence edge, in one made the lowest empty state another band's, and moved the d states' centre up by up to 0.4 eV and the anion's p down by up to 0.6 in the five where those were compared, while another choice of orbitals often changes a share by 10 to 60% of itself."}, "notes": ["Our DFT code projects the states on free atoms' orbitals, made orthogonal by Löwdin's method, and our own script averages over energy, so counts and shares are approximate.", "A shell's centre is the mean energy of the middle 80% of its filled states, over all its element's atoms, and its marks are the means around their 10% and 90% points. Its count includes its share of the bonds, so a formally empty shell has one too.", "What a shell has below the lowest energy that is counted, as in the 2s bands of N, O and F, is left out, so its count can be short.", "Energies are from the valence-band top, and states are counted down to −12 eV, or −17 for Ga 4s. A shell may have gaps between its marks, so its centre is a mean and needn't be a level. Weight in a distant band can pull a mark far out, and the centre too.", "The U lowers the filled states of the shell that it acts on and raises the empty ones, so these figures depend on its size.", "The shares of the highest filled and the lowest empty state are means over any states that are degenerate with them. Those within 0.3 eV can differ, since a flatter band nearby can outweigh that state.", "The rest of the states lies in shells that aren't named, such as most elements' outer s, or in no orbital, as between the atoms. Most metals' empty p shells aren't projected on, so their neighbours' counts and shares take in part of that weight.", "The remaining notes are on the crystal's structure and ground state.", "In our tests on oxides, the gap in r²SCAN with a U missed measured ones by 0.5 eV on average, and was about as often too wide as too narrow.", "r²SCAN+U can choose the wrong magnetic order, or give one to a crystal that really has none.", "With a U, an order of the d orbitals can distort a crystal far more than it really does."], "caution": "The crystal's structure or ground state is in some doubt; see the notes after the results.", "values": {"filled_shells": {"Ni 3d": {"electrons_per_atom": 8.0, "centre_eV": -4.23, "lower_mark_eV": -6.4, "upper_mark_eV": -2.1}, "Ga 4s": {"electrons_per_atom": 0.5, "centre_eV": -6.15, "lower_mark_eV": -7.7, "upper_mark_eV": -3.2}, "Ga 4p": {"electrons_per_atom": 0.7, "centre_eV": -4.83, "lower_mark_eV": -6.5, "upper_mark_eV": -2.2}, "O 2p": {"electrons_per_atom": 4.9, "centre_eV": -3.59, "lower_mark_eV": -6.3, "upper_mark_eV": -1.5}}, "shares_within_0.3_eV_of_the_valence_band_top_percent": {"O 2p": 72, "Ni 3d": 26, "the rest": 2}, "shares_within_0.3_eV_of_the_conduction_band_bottom_percent": {"Ni 3d": 51, "O 2p": 40, "Ga 4p": 2, "the rest": 7}, "shares_of_the_highest_filled_state_percent": {"O 2p": 74, "Ni 3d": 25, "the rest": 2}, "shares_of_the_lowest_empty_state_percent": {"Ni 3d": 55, "O 2p": 31, "Ga 4p": 4, "the rest": 11}, "other_spins_edge_below_the_valence_band_top_eV": 0.95, "other_spins_edge_above_the_conduction_band_bottom_eV": 0.02, "top_and_bottom_have_opposite_spins": false}, "structure": {"cell": {"a": 9.987, "b": 5.606, "c": 5.686, "beta": 124.41}, "sites": [["Li", "4i", 0.3875, 0, 0.1284], ["Ni", "2a", 0, 0, 0], ["Ni", "4f", 0.25, 0.25, 0.5], ["Ga", "2c", 0, 0, 0.5], ["O", "4i", 0.241, 0, 0.7111], ["O", "4i", 0.2531, 0, 0.2855], ["O", "8j", 0.0233, 0.2278, 0.2639]], "relaxed_in": "r²SCAN+U (U = 2.4 eV on Ni)", "starting_structure": "a calculated one, made by putting other elements into a structure from the Materials Project or the Crystallography Open Database and relaxing it with the learned potential PET-OMat"}, "ground_state": {"method": "r²SCAN+U", "program": "our DFT code", "energy_above_hull_meV_per_atom": 13, "magnetic_order": "ferromagnetic"}, "notes_on_the_results": {"notes": ["The remaining notes are on the crystal's structure and ground state.", "The crystal's relaxation began in space group R-3m with 14 atoms in the primitive cell, and didn't keep that symmetry.", "The electrons with a U may settle in several states, and this is the lowest that a search found in this cell."]}, "run_times": {"this_property": ["Our DFT code, r²SCAN+U single point with density of states (28 atoms, 6×6×6 k-mesh, 12×12×12 k-mesh for the density of states, spin-polarised): 6.6 min on 16 vCPUs (Intel Xeon)."]}}